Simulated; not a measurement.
{"formula": "Y3NbO7", "space_group": "P-1", "property": "electronic permittivity and Born charges", "method": {"name": "HSE06 perturbation theory, with the ions held, on the structure from r²SCAN", "program": "dft", "known_error": "In our tests of HSE06 on 19 crystals without moments, the electronic permittivity was typically 2% from the measured one, and at worst 35% too low."}, "notes": ["Those differ slightly, which adds to the error of any difference between the runs, and can by itself fail a check.", "The indices and the reflectance, at normal incidence, hold well below the gap and above the vibrations, and the polarisability is by Clausius and Mossotti's relation. A single permittivity is a mean over directions, and the single index and the reflectance follow from the mean electronic permittivity. The principal indices are listed lowest first, and the birefringence is their spread.", "Tensors have x along a and y in the plane of a and b, and a Born tensor is that of the atom at its site's listed position, with a row for each direction of the field. An element's sites are numbered in the structure's order.", "The structure's stability wasn't tested in HSE06.", "The remaining notes are on the crystal's structure and ground state.", "In a wide-gap oxide of Ti, V, Nb, Ta, Mo or W, the gap in r²SCAN is typically 0 to 15% below the measured edge of absorption, by our tests."], "caution": "Some of these results are doubtful; see the notes after them.", "values": {"electronic_permittivity": 4.16, "refractive_index": 2.04, "principal_refractive_indices": [2.005, 2.037, 2.072], "birefringence": 0.067, "reflectance_below_the_gap": 0.117, "electronic_polarisability_Å3_per_formula_unit": 17.9, "electronic_permittivity_tensor": [[4.12, 0.12, -0.05], [0.12, 4.2, 0.01], [-0.05, 0.01, 4.14]], "born_charges_e": [{"site": "Y1", "mean": 3.79, "tensor": [[3.84, 0.52, -0.12], [0.39, 3.82, 0.05], [-0.06, 0.1, 3.71]]}, {"site": "Y2", "mean": 3.87, "tensor": [[3.78, 0.18, -0.11], [-0.03, 3.86, 0.05], [-0.07, 0.01, 3.99]]}, {"site": "Y3", "mean": 3.92, "tensor": [[4.1, -0.51, 0.14], [-0.27, 4.0, -0.13], [0.02, -0.14, 3.64]]}, {"site": "Nb1", "mean": 7.1, "tensor": [[6.72, 0.59, 0.17], [0.93, 7.04, 0.22], [0.92, -0.21, 7.52]]}, {"site": "Nb2", "mean": 7.04, "tensor": [[6.83, 0.5, -0.57], [0.4, 6.95, 0.26], [-1.34, 0.71, 7.34]]}, {"site": "O1", "mean": -2.63, "tensor": [[-2.05, 0.19, -0.17], [0.06, -3.53, 0.63], [-0.09, 0.74, -2.32]]}, {"site": "O2", "mean": -2.67, "tensor": [[-1.92, 0.35, 0.05], [0.15, -4.07, 0.3], [0.03, 0.22, -2.02]]}, {"site": "O3", "mean": -2.95, "tensor": [[-1.95, 0.09, 0.02], [0.08, -1.71, -1.19], [0.03, -1.21, -5.2]]}, {"site": "O4", "mean": -2.64, "tensor": [[-3.89, -0.57, -0.12], [-0.58, -1.96, -0.01], [-0.28, -0.09, -2.07]]}, {"site": "O5", "mean": -2.65, "tensor": [[-3.86, -0.31, 0.39], [-0.29, -1.94, -0.1], [0.55, -0.03, -2.16]]}, {"site": "O6", "mean": -2.53, "tensor": [[-2.29, -0.24, 0.06], [-0.13, -2.74, 0.09], [0.09, 0.05, -2.56]]}, {"site": "O7", "mean": -2.57, "tensor": [[-2.54, -0.26, 0.08], [-0.05, -2.73, 0.07], [-0.03, 0.12, -2.45]]}]}, "structure": {"cell": {"a": 6.328, "b": 6.446, "c": 7.542, "alpha": 73.21, "beta": 89.73, "gamma": 82.41}, "sites": [["Y", "2i", 0.2639, 0.4577, 0.3912], ["Y", "2i", 0.2634, 0.4631, 0.8838], ["Y", "2i", 0.4546, 0.993, 0.2499], ["Nb", "1a", 0, 0, 0], ["Nb", "1b", 0, 0, 0.5], ["O", "2i", 0.0745, 0.6672, 0.6053], ["O", "2i", 0.0785, 0.6774, 0.0528], ["O", "2i", 0.0877, 0.9574, 0.2617], ["O", "2i", 0.2904, 0.0683, 0.5174], ["O", "2i", 0.2914, 0.0711, 0.9494], ["O", "2i", 0.4427, 0.3476, 0.1649], ["O", "2i", 0.4602, 0.3608, 0.6594]], "relaxed_in": "r²SCAN", "starting_structure": "a guess, made by putting other elements into another crystal's structure, and relaxing or resizing it with learned potentials"}, "ground_state": {"method": "r²SCAN", "program": "dft", "energy_above_hull_meV_per_atom": 7, "magnetic_order": "none"}, "notes_on_the_results": {"notes": ["The field's k-mesh was a little too coarse. So HSE06's response is corrected by two thirds of the change that r²SCAN shows from that mesh to a converged one, since HSE06's electronic permittivity changed by about that share in our tests. Uncorrected, the mean electronic permittivity is 4.11."]}, "run_times": {"this_property": ["HSE06 single point (22 atoms, 12 k-points): 18 s on 16 vCPUs (AMD EPYC).", "HSE06 DFPT permittivity and Born charges with their ground state (22 atoms, 12 k-points): 10 min on 16 vCPUs (AMD EPYC).", "r²SCAN DFPT permittivity and Born charges with their ground state (22 atoms, 12 k-points): 34 s on 16 vCPUs (AMD EPYC).", "r²SCAN DFPT permittivity and Born charges with their ground state (22 atoms, 36 k-points, further k-points of its own for the field's response): 34 s on 16 vCPUs (AMD EPYC).", "Together these used 3.0 vCPU-hours."]}}